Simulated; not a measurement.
{"formula": "MgTa2O6", "space_group": "P321", "property": "shifts of the vibrations at Γ with pressure", "method": {"name": "harmonic modes at Γ, from force constants by perturbation theory in r²SCAN, in cells with 2% less and more volume, with the shape and atoms relaxed", "program": "The DFT code, with our own scripts for the modes and their slopes", "known_error": "In our tests on 14 insulators without moments, half of 62 measured slopes, all under 10 cm⁻¹ per GPa, were met within 0.4, and nine in ten within 1.1."}, "notes": ["A Grüneisen parameter is −d ln ν/d ln V, and a slope is that times the frequency over the bulk modulus, both at zero pressure and 0 K.", "In our tests, two codes' Grüneisen parameters differed by up to 0.15 for lines above 170 cm⁻¹, and mostly by up to 0.4 for those from 90 to 150, and none under 90 was compared. For a line near 90 cm⁻¹ that pressure softens fast, they were −5.9 and −4.4.", "Polar modes are taken at their transverse frequencies.", "The values leave out spin–orbit coupling.", "The remaining notes are on the crystal's structure and ground state.", "In a wide-gap oxide of Ti, V, Nb, Ta, Mo or W, the gap in r²SCAN is typically 0 to 15% below the measured edge of absorption, by our tests."], "structure": {"cell": {"a": 8.681, "c": 4.549}, "sites": [["Mg", "1a", 0, 0, 0], ["Mg", "2d", "1/3", "2/3", 0.4937], ["Ta", "3e", 0.636, 0, 0], ["Ta", "3f", 0.301, 0, 0.5], ["O", "6g", 0.1017, 0.5414, 0.7379], ["O", "6g", 0.1095, 0.8793, 0.7647], ["O", "6g", 0.2109, 0.779, 0.2584]], "relaxed_in": "r²SCAN", "starting_structure": "a calculated one from the Alexandria database"}, "values": {"highest_mode_slope_cm-1_per_GPa": 4.0, "highest_mode_gruneisen_parameter": 0.94, "least_gruneisen_parameter_of_modes_from_50_cm-1": -0.66, "modes": [{"frequency_cm-1": 72, "symmetry": "A2", "allowed_in": "infrared", "gruneisen_parameter": 3.4, "slope_cm-1_per_GPa": 1.2, "kinetic_energy_and_motion": "Ta 96%"}, {"frequency_cm-1": 104, "symmetry": "A1", "allowed_in": "Raman", "gruneisen_parameter": 0.4, "slope_cm-1_per_GPa": 0.2, "kinetic_energy_and_motion": "Ta 96%"}, {"frequency_cm-1": 122, "symmetry": "E", "allowed_in": "Raman and infrared", "gruneisen_parameter": 0.3, "slope_cm-1_per_GPa": 0.2, "kinetic_energy_and_motion": "Ta 83%"}, {"frequency_cm-1": 132, "symmetry": "E", "allowed_in": "Raman and infrared", "gruneisen_parameter": 0.5, "slope_cm-1_per_GPa": 0.3, "kinetic_energy_and_motion": "Ta 85%"}, {"frequency_cm-1": 148, "symmetry": "E", "allowed_in": "Raman and infrared", "gruneisen_parameter": 0.7, "slope_cm-1_per_GPa": 0.5, "kinetic_energy_and_motion": "Ta 85%"}, {"frequency_cm-1": 150, "symmetry": "A2", "allowed_in": "infrared", "gruneisen_parameter": 0.7, "slope_cm-1_per_GPa": 0.5, "kinetic_energy_and_motion": "Ta 53%, Mg 26%, O 21%"}, {"frequency_cm-1": 153, "symmetry": "E", "allowed_in": "Raman and infrared", "gruneisen_parameter": 1.3, "slope_cm-1_per_GPa": 0.9, "kinetic_energy_and_motion": "Ta 89%"}, {"frequency_cm-1": 173, "symmetry": "A2", "allowed_in": "infrared", "gruneisen_parameter": 1.86, "slope_cm-1_per_GPa": 1.6, "kinetic_energy_and_motion": "Ta 47%, O 46%"}, {"frequency_cm-1": 198, "symmetry": "E", "allowed_in": "Raman and infrared", "gruneisen_parameter": 0.79, "slope_cm-1_per_GPa": 0.8, "kinetic_energy_and_motion": "Ta 91%"}, {"frequency_cm-1": 208, "symmetry": "A1", "allowed_in": "Raman", "gruneisen_parameter": 0.95, "slope_cm-1_per_GPa": 1.0, "kinetic_energy_and_motion": "Ta 76%"}, {"frequency_cm-1": 223, "symmetry": "A2", "allowed_in": "infrared", "gruneisen_parameter": 0.8, "slope_cm-1_per_GPa": 0.9, "kinetic_energy_and_motion": "Ta 76%, O 24%"}, {"frequency_cm-1": 240, "symmetry": "A1", "allowed_in": "Raman", "gruneisen_parameter": 0.71, "slope_cm-1_per_GPa": 0.8, "kinetic_energy_and_motion": "Mg 44%, O 43%"}, {"frequency_cm-1": 249, "symmetry": "E", "allowed_in": "Raman and infrared", "gruneisen_parameter": 0.56, "slope_cm-1_per_GPa": 0.7, "kinetic_energy_and_motion": "O 84%"}, {"frequency_cm-1": 256, "symmetry": "E", "allowed_in": "Raman and infrared", "gruneisen_parameter": 0.5, "slope_cm-1_per_GPa": 0.6, "kinetic_energy_and_motion": "O 93%"}, {"frequency_cm-1": 259, "symmetry": "A2", "allowed_in": "infrared", "gruneisen_parameter": -0.66, "slope_cm-1_per_GPa": -0.8, "kinetic_energy_and_motion": "O 79%"}, {"frequency_cm-1": 283, "symmetry": "E", "allowed_in": "Raman and infrared", "gruneisen_parameter": 0.6, "slope_cm-1_per_GPa": 0.8, "kinetic_energy_and_motion": "O 84%"}, {"frequency_cm-1": 295, "symmetry": "A2", "allowed_in": "infrared", "gruneisen_parameter": 1.93, "slope_cm-1_per_GPa": 2.7, "kinetic_energy_and_motion": "Mg 70%, O 27%"}, {"frequency_cm-1": 295, "symmetry": "E", "allowed_in": "Raman and infrared", "gruneisen_parameter": 0.1, "slope_cm-1_per_GPa": 0.1, "kinetic_energy_and_motion": "O 92%"}, {"frequency_cm-1": 313, "symmetry": "A1", "allowed_in": "Raman", "gruneisen_parameter": 0.97, "slope_cm-1_per_GPa": 1.5, "kinetic_energy_and_motion": "O 65%, Mg 34%"}, {"frequency_cm-1": 317, "symmetry": "A2", "allowed_in": "infrared", "gruneisen_parameter": 0.87, "slope_cm-1_per_GPa": 1.3, "kinetic_energy_and_motion": "O 75%, Mg 18%"}, {"frequency_cm-1": 349, "symmetry": "E", "allowed_in": "Raman and infrared", "gruneisen_parameter": 1.2, "slope_cm-1_per_GPa": 2.0, "kinetic_energy_and_motion": "O 69%, Mg 28%"}, {"frequency_cm-1": 350, "symmetry": "A2", "allowed_in": "infrared", "gruneisen_parameter": 1.25, "slope_cm-1_per_GPa": 2.1, "kinetic_energy_and_motion": "O 49%, Mg 36%"}, {"frequency_cm-1": 353, "symmetry": "E", "allowed_in": "Raman and infrared", "gruneisen_parameter": 1.43, "slope_cm-1_per_GPa": 2.4, "kinetic_energy_and_motion": "Mg 55%, O 36%"}, {"frequency_cm-1": 359, "symmetry": "A1", "allowed_in": "Raman", "gruneisen_parameter": 0.42, "slope_cm-1_per_GPa": 0.7, "kinetic_energy_and_motion": "O 92%"}, {"frequency_cm-1": 371, "symmetry": "E", "allowed_in": "Raman and infrared", "gruneisen_parameter": 1.46, "slope_cm-1_per_GPa": 2.6, "kinetic_energy_and_motion": "Mg 50%, O 48%"}, {"frequency_cm-1": 378, "symmetry": "E", "allowed_in": "Raman and infrared", "gruneisen_parameter": 1.31, "slope_cm-1_per_GPa": 2.4, "kinetic_energy_and_motion": "Mg 47%, O 45%"}, {"frequency_cm-1": 390, "symmetry": "E", "allowed_in": "Raman and infrared", "gruneisen_parameter": 1.87, "slope_cm-1_per_GPa": 3.5, "kinetic_energy_and_motion": "O 76%, Mg 20%"}, {"frequency_cm-1": 404, "symmetry": "E", "allowed_in": "Raman and infrared", "gruneisen_parameter": 1.1, "slope_cm-1_per_GPa": 2.1, "kinetic_energy_and_motion": "O 88%"}, {"frequency_cm-1": 409, "symmetry": "A2", "allowed_in": "infrared", "gruneisen_parameter": 2.49, "slope_cm-1_per_GPa": 4.9, "kinetic_energy_and_motion": "O 92%"}, {"frequency_cm-1": 423, "symmetry": "E", "allowed_in": "Raman and infrared", "gruneisen_parameter": 1.07, "slope_cm-1_per_GPa": 2.2, "kinetic_energy_and_motion": "O 93%"}, {"frequency_cm-1": 424, "symmetry": "A1", "allowed_in": "Raman", "gruneisen_parameter": 1.87, "slope_cm-1_per_GPa": 3.8, "kinetic_energy_and_motion": "O 99%; stretches Ta–O"}, {"frequency_cm-1": 425, "symmetry": "A2", "allowed_in": "infrared", "gruneisen_parameter": 2.08, "slope_cm-1_per_GPa": 4.3, "kinetic_energy_and_motion": "O 85%"}, {"frequency_cm-1": 437, "symmetry": "E", "allowed_in": "Raman and infrared", "gruneisen_parameter": 1.49, "slope_cm-1_per_GPa": 3.1, "kinetic_energy_and_motion": "O 97%"}, {"frequency_cm-1": 451, "symmetry": "E", "allowed_in": "Raman and infrared", "gruneisen_parameter": 1.68, "slope_cm-1_per_GPa": 3.6, "kinetic_energy_and_motion": "O 81%, Mg 18%"}, {"frequency_cm-1": 463, "symmetry": "A1", "allowed_in": "Raman", "gruneisen_parameter": 0.39, "slope_cm-1_per_GPa": 0.9, "kinetic_energy_and_motion": "O 99%"}, {"frequency_cm-1": 469, "symmetry": "A2", "allowed_in": "infrared", "gruneisen_parameter": 1.77, "slope_cm-1_per_GPa": 4.0, "kinetic_energy_and_motion": "O 96%; stretches Ta–O"}, {"frequency_cm-1": 480, "symmetry": "E", "allowed_in": "Raman and infrared", "gruneisen_parameter": 1.74, "slope_cm-1_per_GPa": 4.0, "kinetic_energy_and_motion": "O 77%, Mg 22%"}, {"frequency_cm-1": 483, "symmetry": "E", "allowed_in": "Raman and infrared", "gruneisen_parameter": 1.52, "slope_cm-1_per_GPa": 3.5, "kinetic_energy_and_motion": "O 87%"}, {"frequency_cm-1": 486, "symmetry": "A1", "allowed_in": "Raman", "gruneisen_parameter": 2.03, "slope_cm-1_per_GPa": 4.8, "kinetic_energy_and_motion": "O 97%"}, {"frequency_cm-1": 523, "symmetry": "A2", "allowed_in": "infrared", "gruneisen_parameter": 1.6, "slope_cm-1_per_GPa": 4.0, "kinetic_energy_and_motion": "O 94%; stretches Ta–O"}, {"frequency_cm-1": 528, "symmetry": "A1", "allowed_in": "Raman", "gruneisen_parameter": 1.6, "slope_cm-1_per_GPa": 4.0, "kinetic_energy_and_motion": "O 98%; stretches Ta–O"}, {"frequency_cm-1": 531, "symmetry": "E", "allowed_in": "Raman and infrared", "gruneisen_parameter": 1.84, "slope_cm-1_per_GPa": 4.7, "kinetic_energy_and_motion": "O 97%; stretches Ta–O"}, {"frequency_cm-1": 589, "symmetry": "E", "allowed_in": "Raman and infrared", "gruneisen_parameter": 1.53, "slope_cm-1_per_GPa": 4.3, "kinetic_energy_and_motion": "O 96%; stretches Ta–O"}, {"frequency_cm-1": 595, "symmetry": "A2", "allowed_in": "infrared", "gruneisen_parameter": 1.45, "slope_cm-1_per_GPa": 4.2, "kinetic_energy_and_motion": "O 96%; stretches Ta–O"}, {"frequency_cm-1": 625, "symmetry": "A1", "allowed_in": "Raman", "gruneisen_parameter": 1.24, "slope_cm-1_per_GPa": 3.7, "kinetic_energy_and_motion": "O 96%; stretches Ta–O"}, {"frequency_cm-1": 639, "symmetry": "E", "allowed_in": "Raman and infrared", "gruneisen_parameter": 1.48, "slope_cm-1_per_GPa": 4.5, "kinetic_energy_and_motion": "O 97%; stretches Ta–O"}, {"frequency_cm-1": 651, "symmetry": "E", "allowed_in": "Raman and infrared", "gruneisen_parameter": 1.48, "slope_cm-1_per_GPa": 4.7, "kinetic_energy_and_motion": "O 96%; stretches Ta–O"}, {"frequency_cm-1": 682, "symmetry": "A1", "allowed_in": "Raman", "gruneisen_parameter": 1.26, "slope_cm-1_per_GPa": 4.1, "kinetic_energy_and_motion": "O 97%; stretches Ta–O"}, {"frequency_cm-1": 702, "symmetry": "A2", "allowed_in": "infrared", "gruneisen_parameter": 1.27, "slope_cm-1_per_GPa": 4.3, "kinetic_energy_and_motion": "O 92%; stretches Ta–O"}, {"frequency_cm-1": 847, "symmetry": "E", "allowed_in": "Raman and infrared", "gruneisen_parameter": 0.98, "slope_cm-1_per_GPa": 4.0, "kinetic_energy_and_motion": "O 96%; stretches Ta–O"}, {"frequency_cm-1": 854, "symmetry": "E", "allowed_in": "Raman and infrared", "gruneisen_parameter": 0.96, "slope_cm-1_per_GPa": 4.0, "kinetic_energy_and_motion": "O 95%; stretches Ta–O"}, {"frequency_cm-1": 892, "symmetry": "A1", "allowed_in": "Raman", "gruneisen_parameter": 0.94, "slope_cm-1_per_GPa": 4.0, "kinetic_energy_and_motion": "O 99%; stretches Ta–O"}], "bulk_modulus_GPa": 208, "percent_change_of_axes_for_1_percent_of_volume": {"a": 0.36, "c": 0.28}}, "measured": ["Measured on MgTa2O6 (P42/mnm): bulk modulus 205.8 GPa (powder, high-pressure synchrotron X-ray diffraction)."], "ground_state": {"method": "r²SCAN", "program": "dft", "energy_above_hull_meV_per_atom": 20, "magnetic_order": "none"}, "notes_on_the_results": {"notes": ["A separate calculation of its harmonic spectrum, by frozen waves, found no imaginary mode at its own wavevectors.", "The remaining notes are on the crystal's structure and ground state.", "The crystal lies 20 meV per atom above another structure of this formula, one built by analogy with a form of CdTa₂O₆, in space group Pbcn.", "Another structure of this formula, a measured one (COD 2002433) in space group P4_2/mnm, lies 14 meV per atom below the crystal."]}, "run_times": {"this_property": ["r²SCAN relaxation in a fixed cell, 5 runs (27 atoms, 180 k-points): from 17 s (1 step) to 47 s (5 steps) on 16 vCPUs (AMD EPYC), summing to 2.5 min.", "r²SCAN DFPT Γ-point phonons with their ground state, 3 runs (27 atoms, 36 k-points): 39 s to 2.4 min each on 16 vCPUs, summing to 3.9 min.", "Together these used 1.7 vCPU-hours."]}}